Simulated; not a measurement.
{"formula": "ZnGeP2", "space_group": "I-42d", "property": "relaxed structure and ground state", "method": {"name": "PBEsol", "program": "dft", "in_general": "The crystal is relaxed with density functional theory in a plane-wave PAW code, using PBEsol, a GGA functional, with spin. DFT starts from a learned potential's guess (PET-MAD or PET-OMat) where that lies near the starting structure, and from the starting structure too where the guess goes far. A few collinear magnetic orders are tried wherever a moment survives, and the relaxation keeps the starting symmetry unless such an order lowers it. All this is at 0 K, for perfectly ordered crystals, without zero-point energy, spin–orbit coupling, a Hubbard U or long-range dispersion forces."}, "values": {"volume_Å3_per_atom": 19.69, "density_g_per_cm3": 4.22, "formation_energy_eV_per_atom": -0.214, "band_gap_eV": 1.07, "least_direct_gap_eV": 1.24, "magnetic_order": "none"}, "structure": {"cell": {"a": 5.425, "c": 10.707}, "sites": [["Zn", "4a", 0, 0, 0], ["Ge", "4b", 0, 0, 0.5], ["P", "8d", 0.2516, 0.25, 0.125]], "relaxed_in": "PBEsol", "starting_structure": "a measured one from the Crystallography Open Database", "before_relaxation": {"space_group": "I-42d", "cell": {"a": 5.46, "c": 10.76}, "sites": [["Zn", "4a", 0, 0, 0], ["Ge", "4b", 0, 0, 0.5], ["P", "8d", 0.264, 0.25, 0.125]]}}, "measured": ["Measured at an unlisted temperature: a = 5.460 Å and c = 10.760 Å (Pfister, Acta Crystallographica 11, 221, 1958; COD 2310649). The relaxed volume is 1.8% smaller. In the measured cell, the relaxed fractional coordinates put every atom within 0.07 Å of its measured place."], "notes_on_the_results": {"notes": ["Relaxed ZnGeP₂: space group I-42d, 8 atoms in the primitive cell, 19.69 Å³ per atom, 4.22 g/cm³", "Neighbours: Zn has 4 P at 2.34 Å [ZnP₄ tetrahedron]. Ge has 4 P at 2.33 Å [GeP₄ tetrahedron]. P has 2 Ge at 2.33 Å and 2 Zn at 2.34 Å. The shortest Zn–Zn distance is 3.81 Å, Zn–Ge 3.81 Å and Ge–Ge 3.81 Å.", "Formation energy: −0.214 eV per atom, from hcp Zn (space group P6_3/mmc), Ge (space group Fd-3m) and black P (space group Cmce; measured enthalpies start from red P or else from white P, which lies higher).", "Magnetism: no moments survive from a start with parallel spins.", "Band gap (PBEsol): 1.07 eV, indirect, from Γ to a point near k = (0.14, 0, 1). The least direct gap is 1.24 eV, at Γ. Here k is in the reciprocal axes of the conventional cell."]}, "run_times": {"this_calculation": ["PBEsol single point, 2 runs (8 atoms): 7 s (75 k-points, spin-polarised) and 10 s (245 k-points) on 4 vCPUs (Intel Xeon).", "PBEsol relaxation (8 atoms, 75 k-points, 5 steps): 9 s on 4 vCPUs (Intel Xeon).", "PBEsol single point with band energies, 2 runs (8 atoms, 75 k-points): 15 s (bands at 21 k-points) and 22 s (bands at 62 k-points) on 4 vCPUs (Intel Xeon).", "Together these used 4.2 vCPU-minutes."]}}